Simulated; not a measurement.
{"formula": "Mg2CdBr6·12H2O", "space_group": "R-3", "property": "Bader charges", "method": {"name": "r²SCAN+rVV10, with Bader's analysis of the density", "program": "our DFT code", "known_error": "In our tests on over 100 crystals, our DFT code's and VASP's mean charges of an element differed by 0.01 e in the median, and by about 0.3 e at most, in perchlorates, where our DFT code's match a calculation with all the electrons."}, "notes": ["A Bader charge is not an oxidation state: in a salt it's usually smaller, and in an alloy it also counts how the atoms share the space.", "Our own script averages the atoms' charges, and gives any maximum of the density on a bond between two like atoms of a non-metal or metalloid to those atoms.", "The remaining notes are on the crystal's structure and ground state.", "In a crystal of molecules, the gap in r²SCAN+rVV10 was typically 35 to 45% narrower than by G₀W₀ in our tests."], "values": {"mean_charges_e": {"Mg": 1.79, "Cd": 1.1, "O": -1.28, "H": 0.61, "Br": -0.67}, "mean_basin_volumes_Å3": {"Mg": 4.6, "Cd": 17.1, "O": 18.2, "H": 2.4, "Br": 38.1}}, "structure": {"cell": {"a": 10.227, "c": 17.784}, "sites": [["Mg", "6c", 0, 0, 0.323], ["Cd", "3a", 0, 0, 0], ["O", "18f", 0.0673, 0.1912, 0.3861], ["O", "18f", 0.07, 0.1874, 0.7437], ["H", "18f", -0.0022, 0.7799, 0.588], ["H", "18f", 0.0315, 0.1805, 0.7947], ["H", "18f", 0.0536, 0.5546, 0.4084], ["H", "18f", 0.0872, 0.8292, 0.4011], ["Br", "18f", 0.0757, 0.8273, 0.0926]], "relaxed_in": "r²SCAN+rVV10", "starting_structure": "a calculated one from the Materials Project"}, "ground_state": {"method": "r²SCAN+rVV10", "program": "our DFT code", "energy_above_hull_meV_per_atom": 0, "magnetic_order": "none"}, "run_times": {"this_property": ["Our DFT code, r²SCAN+rVV10 single point with Bader charges (45 atoms, 80 k-points): 16 s on 16 vCPUs (AMD EPYC)."]}}